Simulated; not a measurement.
{"formula": "SrScTiPt2", "space_group": "I-4m2", "property": "relaxed structure and formation energy", "method": {"name": "r²SCAN", "program": "dft", "known_error": "On alloys and other crystals with few anions or none in our tests, it missed measured formation enthalpies by 0.05 eV per atom and volumes by 1.5% on average. Its competing phases and elements may have used any of our builds. Put on one zero, their energies agreed within 0.13 meV per atom in nine of ten, but about one magnetic run in fifty ended in another state."}, "notes": ["A learned potential took the relaxation's first steps, and DFT finished it. No distortion of lower symmetry was looked for, except any that an order of spins or orbitals brings, so the crystal may be unstable against one.", "The values with spin–orbit coupling rest on a further run, with no atom moved and the spins started along c. All the others leave it out.", "The hull is built from a list of measured and predicted phases of these elements, in the same method. Most of those were relaxed by a learned potential and then loosely by DFT, which in a few left the potential's cell as it was.", "In our tests the cohesive energies of 22 transition metals missed by 0.4 eV per atom on average, and a compound carries its elements' errors in proportion.", "The states at the Fermi level are averaged over about 0.1 eV.", "Our list of phases has no other structure of this formula, so none was compared."], "caution": "Some of these results are doubtful; see the notes after them.", "structure": {"cell": {"a": 4.479, "c": 11.021}, "sites": [["Sr", "2a", 0, 0, 0], ["Sc", "2c", 0, 0.5, 0.25], ["Ti", "2d", 0, 0.5, 0.75], ["Pt", "4e", 0, 0, 0.3771]], "relaxed_in": "r²SCAN", "before_relaxation": {"source": "a calculated one from the Alexandria database", "space_group": "I-4m2", "cell": {"a": 4.491, "c": 11.107}, "sites": [["Sr", "2a", 0, 0, 0], ["Sc", "2c", 0, 0.5, 0.25], ["Ti", "2d", 0, 0.5, 0.75], ["Pt", "4e", 0, 0, 0.3766]]}}, "values": {"formation_energy_eV_per_atom": -0.93, "energy_above_hull_meV_per_atom": 55, "cohesive_energy_eV_per_atom": 5.3, "band_gap_eV": 0.0, "states_at_fermi_level_per_eV_per_atom": 0.68, "unenhanced_sommerfeld_coefficient_mJ_per_K2_per_mol_of_atoms": 1.6, "density_g_per_cm3": 8.57, "volume_Å3_per_atom": 22.11, "magnetic_order": "antiferromagnetic", "kind_of_order_is_decided_in_this_method": false, "net_moment_μB_per_formula_unit": 0.0, "formation_energy_with_spin_orbit_eV_per_atom": -0.924, "band_gap_with_spin_orbit_eV": 0.0, "states_at_fermi_level_with_spin_orbit_per_eV_per_atom": 0.68, "dimensions_of_bonding": 3, "is_polar": false, "nearest_neighbours_Å": {"Sc–Pt": 2.64, "Ti–Pt": 2.64, "Sr–Pt": 3.44}, "neighbours": {"Sr": "8 Pt at 3.44 Å, 4 Sc at 3.55 Å and 4 Ti at 3.55 Å", "Sc": "4 Pt at 2.64 Å, 4 Ti at 3.17 Å and 4 Sr at 3.55 Å [distorted cuboctahedron]", "Ti": "4 Pt at 2.64 Å, 4 Sc at 3.17 Å and 4 Sr at 3.55 Å [distorted cuboctahedron]", "Pt": "2 Sc at 2.64 Å, 2 Ti at 2.64 Å, 1 Pt at 2.71 Å and 4 Sr at 3.44 Å"}, "lowest_mixture_of_other_formulas": [{"formula": "ScPt", "space_group": "Cmcm", "share_of_atoms": 0.4, "formation_energy_eV_per_atom": -1.32, "structure_is_from": "OQMD"}, {"formula": "Sr7Pt3", "space_group": "Pnma", "share_of_atoms": 0.286, "formation_energy_eV_per_atom": -0.664, "structure_is_from": "the Materials Project"}, {"formula": "Ti5Pt3", "space_group": "P-4m2", "share_of_atoms": 0.286, "formation_energy_eV_per_atom": -0.866, "structure_is_by_analogy": true}, {"formula": "Ti3Pt", "space_group": "Pm-3n", "share_of_atoms": 0.029, "formation_energy_eV_per_atom": -0.694, "structure_is_from": "the Materials Project"}], "energy_above_that_mixture_meV_per_atom": 55}, "notes_on_the_results": {"notes": ["The formation energy is relative to fcc Sr (ferromagnetic in r²SCAN, unlike the real metal; the moments lower that metal by about 8 meV per Sr atom), hcp Sc (ferromagnetic in r²SCAN, unlike the real metal; the moments lower that metal by about 40 meV per Sc atom), ω-Ti (lower in r²SCAN than its usual form) and fcc Pt.", "The ScPt in the mixture lies 15 meV per atom below a measured form, which is in space group Pm-3m (COD 1523662).", "The magnetic order is undecided, since the lowest states are too close to rank with confidence. DFT often gives a metal weak moments that the real one lacks, so this one's may not be real."]}, "run_times": {"relaxation_and_ground_state": ["The learned potential PET-MAD, first guess at the structure, which DFT may not use (5 atoms): 13 s on 4 vCPUs (Intel Xeon).", "r²SCAN single point, 6 runs: from 5 s (5 atoms, 288 k-points, light settings) to 21 s (5 atoms, 864 k-points, spin-polarised) on 4 vCPUs (AMD EPYC), summing to 85 s.", "r²SCAN single point, 3 runs (spin-polarised): from 15 s (10 atoms, 432 k-points) to 48 s (20 atoms, 128 k-points, light settings) on 16 vCPUs (AMD EPYC), summing to 80 s.", "r²SCAN relaxation, 2 runs (spin-polarised): 11 s (5 atoms, 400 k-points, 5 steps) and 22 s (10 atoms, 432 k-points, 4 steps) on 16 vCPUs (AMD EPYC).", "r²SCAN single point (10 atoms, 144 k-points, spin-polarised, light settings): 2.5 min on 4 vCPUs (AMD EPYC).", "r²SCAN single point with band energies (10 atoms, 432 k-points, bands at 121 k-points, spin-polarised): 36 s on 16 vCPUs (AMD EPYC).", "r²SCAN single point with density of states (10 atoms, 147 k-points, 1,176-point k-mesh for the density of states, spin-polarised): 23 s on 16 vCPUs (AMD EPYC).", "r²SCAN+SOC single point with density of states (10 atoms, 147 k-points, 1,176-point k-mesh for the density of states): 60 s on 16 vCPUs (AMD EPYC).", "Together these used 78 vCPU-minutes."]}}